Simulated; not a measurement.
{"formula": "RbSrZnF6", "space_group": "Imma", "property": "magnetic ordering temperature, exchange couplings and magnons", "method": {"name": "r²SCAN linear response, with a classical Monte Carlo", "program": "The DFT code and UppASD 6.0.2", "known_error": "Our tests had too few crystals with such spins to give its error."}, "notes": ["These values belong to the calculated collinear order, which may well not be the real one, and another order would have others.", "The spins are turned slightly, with all the electrons free to relax, and the energy is mapped on E = −Σ J e·e over pairs of unit vectors, so a positive J favours parallel spins.", "The response is on a k-mesh of 108 points, with 192 empty bands and a smearing of 0.05 eV.", "The Curie–Weiss temperature is much rougher than an ordering temperature, and can have the wrong sign where couplings compete.", "An element's sites are numbered as they come in the structure.", "The remaining notes are on the crystal's structure and ground state.", "r²SCAN can choose the wrong magnetic order, or give one to a crystal that really has none."], "caution": "Some of these results are doubtful; see the notes after them.", "structure": {"cell": {"a": 7.675, "b": 7.781, "c": 9.874}, "sites": [["Rb", "4e", 0, 0.25, 0.5918], ["Sr", "4a", 0, 0, 0], ["Zn", "4c", 0.25, 0.25, 0.25], ["F", "4e", 0, 0.25, 0.1723], ["F", "4e", 0, 0.25, 0.8665], ["F", "16j", 0.2099, 0.0794, 0.3804]], "relaxed_in": "r²SCAN", "starting_structure": "a calculated one from the Alexandria database"}, "values": {"neel_temperature_K": null}, "ground_state": {"method": "r²SCAN", "program": "dft", "energy_above_hull_meV_per_atom": 25, "magnetic_order": "antiferromagnetic"}, "notes_on_the_results": {"notes": ["None of the figures below is given as a value, since its spins lie on molecules or small clusters, whose atoms turn together, and the model takes each atom for a spin of its own.", "In this calculation it is an insulator. Its spins are Zn 0.44 and F3 0.12 μB, with what they induce around them.", "The chief couplings in meV, each with the first atom's number of such neighbours and how their spins lie: Zn–F3 +70.3 (4 at 1.87 Å, parallel), +0.05 (4 at 3.99 Å, opposed); F3–F3 +7.5 (2 at 2.66 Å, parallel), +4.3 (1 at 2.66 Å, opposed), +0.01 (1 at 3.22 Å, opposed), +8.6 (1 at 3.75 Å, parallel); Zn–Zn −0.12 (2 at 3.84 Å, opposed).", "All of one atom's couplings add up to: Zn +294, F3 +92.6 meV. In such a sum each counts as positive where it favours this order. The model fades them out between 7 and 14 Å, and each sum is of the faded ones, though the chief couplings are given whole. In the model, parallel spins lie 1.3 meV per spin above this order, with the structure held.", "In the model this order is stable against every small turn, so no spiral, canting or other order lies lower.", "In a classical Monte Carlo (UppASD) it is disordered even at a twenty-fifth of the 609 K of mean field, so no ordering temperature or magnons are given. The Curie–Weiss temperature is +456 K for these classical spins.", "With the same couplings, quantum spins that all had one S would have mean-field and Curie–Weiss temperatures (S + 1)/S times as large as these classical ones. But the model's moments differ in size, and if the real spins do too, no such factor holds.", "The remaining notes are on the crystal's structure and ground state.", "Where a spin is spread over several atoms, as here, the gap in r²SCAN was typically about half of HSE06's in our tests."]}, "run_times": {"this_property": ["r²SCAN single point (18 atoms, 4×4×4 k-mesh, spin-polarised, light settings): 5 s on 16 vCPUs (Intel Xeon).", "r²SCAN single point with exchange couplings (18 atoms, 108 k-points, spin-polarised): 22 min on 16 vCPUs (Intel Xeon).", "UppASD, classical Heisenberg Monte Carlo temperature scan with the model's ground state and spin waves (10 spins and 1,958 couplings per cell, supercells of some thousands of spins): 7 s on 16 vCPUs (AMD EPYC).", "Together these used 6.0 vCPU-hours."]}}